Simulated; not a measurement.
{"formula": "LaVGe3", "space_group": "P6_3/mmc", "property": "electron–phonon coupling and superconductivity", "method": {"name": "An attempt at harmonic phonons and their coupling to the electrons by linear response in r²SCAN, without spin–orbit coupling, and then at the isotropic Eliashberg equations, with an assumed μ* of 0.13, the conventional value (arXiv:cond-mat/9604124), which we take at the phonons' root mean square energy", "program": "dft", "known_error": "In our tests on 39 superconductors it gave 0.3 to 5.5 times the measured transition temperature, and typically 1.3 times, on 20 its λ was typically 1.5 times the value inferred from experiment, and a few metals that hardly superconduct, or don't, got transitions of up to 12 K."}, "notes": ["The remaining notes are on the crystal's structure and ground state.", "r²SCAN can give a metal moments that are too large, or that the real one lacks, and can choose the wrong order."], "caution": "Some of these results are doubtful; see the notes after them.", "structure": {"cell": {"a": 6.26, "c": 5.814}, "sites": [["La", "2c", "1/3", "2/3", 0.25], ["V", "2a", 0, 0, 0], ["Ge", "6h", 0.803, 0.606, 0.25]], "relaxed_in": "r²SCAN", "starting_structure": "a calculated one from the Materials Project"}, "values": {"electron_phonon_coupling_lambda": null, "superconducting_temperature_K": null}, "ground_state": {"method": "r²SCAN", "program": "dft", "energy_above_hull_meV_per_atom": 0, "magnetic_order": "antiferromagnetic"}, "notes_on_the_results": {"notes": ["No value is given. The ground state has moments, which a run in PBEsol didn't keep, and this calculation is of the crystal without them.", "The run for the linear response has 3.1 times as many states at the Fermi level as the ground state's, so its coupling could be that of another state. Relaxed again, its volume is 2.2% smaller and its cell's proportions change by 3%. The run's numbers follow all the same. They may be far off.", "The DFT code relaxed the crystal again in r²SCAN, where its volume is 2.2% smaller and its cell's proportions change by 3%. Linear response gave its harmonic phonons and their coupling to the electrons, on a mesh that stands for a supercell 11 Å wide. The electrons' smearing of 0.4 eV, with which the phonons were calculated, can hide a weak charge-density wave. For the sums over the Fermi surface, the phonons and their coupling were interpolated onto a much denser mesh.", "Coupling: λ = 0.38, with 0.38 states per eV per atom at r²SCAN's Fermi level. The phonons that couple have a logarithmic mean of 17.2 meV and a root mean square of 20.2 meV, so λ⟨ω²⟩ = 157 meV². That product goes inversely as the mass of the atoms that move, so it weighs light atoms most, and compares the strength of scattering only between crystals of like masses. The highest phonon is 36.4 meV.", "Phonons under 16.8 meV give half of λ. By wavevector, the 22% of the zone that couples most strongly gives half. The three lowest of the 30 branches give 9%. By the atoms that move, La gives 0.09, V gives 0.09 and Ge gives 0.21.", "Transition: the isotropic Eliashberg equations give 0.23 K with an assumed repulsion of μ* = 0.13 at the phonons' root mean square energy, 0.60 K with 0.10 and none down to 0.1 K with 0.16. McMillan's formula gives 0.27 K, and Allen and Dynes's 0.27 K.", "The anisotropic equations, which let the gap vary over the Fermi surface as it can in a clean crystal, and follow the density of states away from the Fermi level, give 0.42 K. At a quarter of that temperature, the middle 90% of the states at the Fermi level have gaps of 0.020 to 0.079 meV, a spread of 116% of their mean. With a transition under 1 K, that spread is unsure, and isn't among the values.", "The coupling makes the electrons 1 + λ = 1.38 times as heavy, and with that their heat capacity over the temperature is γ = 6.19 mJ/(mol K²) per formula unit. The bands alone give a plasma energy of E = 2.7 eV and a Fermi speed of v = 0.37 × 10⁶ m/s, in the mean over directions. Without defects, the London penetration depth is then ħc√(1 + λ)/E = 87 nm. Mitrović's fit gives a superconducting gap of Δ = 0.0355 meV for the isotropic transition, and so a coherence length of ħv/(πΔ(1 + λ)) = 1600 nm.", "With an eighth of the points on the mesh for the Fermi surface, λ comes out within 1%, and the transition within 0.1 K. The full mesh's density of states is within 3% of the converged one. The phonons' own mesh wasn't refined."]}, "run_times": {"this_property": ["r²SCAN single point, 2 runs (10 atoms): 6 s (4×4×4 k-mesh) and 12 s (576 k-points) on 4 vCPUs (AMD EPYC).", "r²SCAN relaxation (10 atoms, 252 k-points, 5 steps): 7 s on 16 vCPUs (AMD EPYC).", "r²SCAN DFPT electron–phonon coupling with its ground state, Boltzmann resistivity and Eliashberg equations (10 atoms, 6×6×6 k-mesh, 2×2×2 q-mesh, 16×16×16 fine k- and q-mesh): 9.4 min on 60 vCPUs (Intel Xeon).", "Together these used 9.5 vCPU-hours."]}}